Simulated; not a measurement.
{"series": "an adatom's exchange into the top layer, as the strain changes (dopant: Sb; crystal: Si; face: (001)-2×1; cover: none)", "what_changes": "the strain", "about": "These values are gathered from the members' own records, and the series may have further members that aren't given here. A pair of members is compared in the methods that have both. The methods disagree on it if two put it in opposite orders, each by more than any stated margin, and it's otherwise too close to tell if one is within that margin. Signs are counted likewise. A percentage is null where the mean size is within the margin. Agreement between methods doesn't show that they're right.", "quantities": [{"quantity": "the barrier from the lowest earlier minimum on the surface to the saddle, in eV", "methods_and_checks": ["Plane-wave PAW DFT on slabs in the DFT code, with no zero-point terms. A learned potential proposed the structures, r²SCAN+rVV10 converged them, and any other method is a single point on those. This sort of step hasn't been checked against measurements. Where 17 of our saddles' energies from the gas were set against experiments, mostly for small molecules on silicon and metals, r²SCAN+rVV10 was off by 0.38 eV on average (70% of their mean size), and too low in 16. On the same structures the error was 0.30 eV (55%) in rev-vdW-DF2, 0.28 eV (51%) in RPBE. RPBE has no dispersion term, so can put a state that dispersion binds, as it does a large adsorbed molecule, far too high. The methods' agreement is therefore also counted without it."], "members": [{"member": "strained by −3.0% in its plane", "note": "Its own record lists a doubt. ", "r²SCAN+rVV10": 1.19, "HSE06-D3(BJ)": 1.07, "rev-vdW-DF2": 0.98, "RPBE": 1.04}, {"member": "strained by −1.5% in its plane", "note": "No path was found."}, {"member": "none", "note": "Its own record lists a doubt. ", "r²SCAN+rVV10": 1.24, "HSE06-D3(BJ)": 1.06, "rev-vdW-DF2": 0.98, "RPBE": 1.21}, {"member": "strained by +1.5% in its plane", "note": "No path was found."}, {"member": "strained by +3.0% in its plane", "note": "No path was found."}], "agreement": {"margin": 0.03, "all methods but RPBE": {"on_each_member's_sign": {"agree": 2, "disagree": 0}, "on_each_pair's_order": {"agree": 0, "disagree": 0, "too_close_to_tell": 1}}, "all methods": {"on_each_member's_sign": {"agree": 2, "disagree": 0}, "on_each_pair's_order": {"agree": 0, "disagree": 0, "too_close_to_tell": 1}}, "HSE06-D3(BJ) against r²SCAN+rVV10": {"on_each_member's_sign": {"agree": 2, "disagree": 0}, "on_each_pair's_order": {"agree": 0, "disagree": 0, "too_close_to_tell": 1}, "mean_difference": -0.15, "mean_absolute_difference_as_percent_of_the_mean_size": 12.3, "mean_absolute_difference_in_changes_between_members_as_percent_of_their_mean_size": 120.0}, "rev-vdW-DF2 against r²SCAN+rVV10": {"on_each_member's_sign": {"agree": 2, "disagree": 0}, "on_each_pair's_order": {"agree": 0, "disagree": 0, "too_close_to_tell": 1}, "mean_difference": -0.235, "mean_absolute_difference_as_percent_of_the_mean_size": 19.3, "mean_absolute_difference_in_changes_between_members_as_percent_of_their_mean_size": 100.0}, "RPBE against r²SCAN+rVV10": {"on_each_member's_sign": {"agree": 2, "disagree": 0}, "on_each_pair's_order": {"agree": 1, "disagree": 0}, "mean_difference": -0.09, "mean_absolute_difference_as_percent_of_the_mean_size": 7.4, "mean_absolute_difference_in_changes_between_members_as_percent_of_their_mean_size": 240.0}}}, {"quantity": "the largest rise on the whole way from the reactants to the products, any desorption included, in eV", "methods_and_checks": ["Plane-wave PAW DFT on slabs in the DFT code, with no zero-point terms. A learned potential proposed the structures, r²SCAN+rVV10 converged them, and any other method is a single point on those. This sort of step hasn't been checked against measurements. Where 17 of our saddles' energies from the gas were set against experiments, mostly for small molecules on silicon and metals, r²SCAN+rVV10 was off by 0.38 eV on average (70% of their mean size), and too low in 16. On the same structures the error was 0.30 eV (55%) in rev-vdW-DF2, 0.28 eV (51%) in RPBE. RPBE has no dispersion term, so can put a state that dispersion binds, as it does a large adsorbed molecule, far too high. The methods' agreement is therefore also counted without it."], "members": [{"member": "strained by −3.0% in its plane", "note": "Its own record lists a doubt. ", "r²SCAN+rVV10": 1.19, "HSE06-D3(BJ)": 1.07, "rev-vdW-DF2": 0.98, "RPBE": 1.04}, {"member": "strained by −1.5% in its plane", "note": "No path was found."}, {"member": "none", "note": "Its own record lists a doubt. ", "r²SCAN+rVV10": 1.24, "HSE06-D3(BJ)": 1.06, "rev-vdW-DF2": 0.98, "RPBE": 1.21}, {"member": "strained by +1.5% in its plane", "note": "No path was found."}, {"member": "strained by +3.0% in its plane", "note": "No path was found."}], "agreement": {"margin": 0.03, "all methods but RPBE": {"on_each_member's_sign": {"agree": 2, "disagree": 0}, "on_each_pair's_order": {"agree": 0, "disagree": 0, "too_close_to_tell": 1}}, "all methods": {"on_each_member's_sign": {"agree": 2, "disagree": 0}, "on_each_pair's_order": {"agree": 0, "disagree": 0, "too_close_to_tell": 1}}, "HSE06-D3(BJ) against r²SCAN+rVV10": {"on_each_member's_sign": {"agree": 2, "disagree": 0}, "on_each_pair's_order": {"agree": 0, "disagree": 0, "too_close_to_tell": 1}, "mean_difference": -0.15, "mean_absolute_difference_as_percent_of_the_mean_size": 12.3, "mean_absolute_difference_in_changes_between_members_as_percent_of_their_mean_size": 120.0}, "rev-vdW-DF2 against r²SCAN+rVV10": {"on_each_member's_sign": {"agree": 2, "disagree": 0}, "on_each_pair's_order": {"agree": 0, "disagree": 0, "too_close_to_tell": 1}, "mean_difference": -0.235, "mean_absolute_difference_as_percent_of_the_mean_size": 19.3, "mean_absolute_difference_in_changes_between_members_as_percent_of_their_mean_size": 100.0}, "RPBE against r²SCAN+rVV10": {"on_each_member's_sign": {"agree": 2, "disagree": 0}, "on_each_pair's_order": {"agree": 1, "disagree": 0}, "mean_difference": -0.09, "mean_absolute_difference_as_percent_of_the_mean_size": 7.4, "mean_absolute_difference_in_changes_between_members_as_percent_of_their_mean_size": 240.0}}}, {"quantity": "the reaction energy, in eV", "methods_and_checks": ["Plane-wave PAW DFT on slabs in the DFT code, with no zero-point terms. A learned potential proposed the structures, r²SCAN+rVV10 converged them, and any other method is a single point on those. This sort of step hasn't been checked against measurements. Where 17 of our saddles' energies from the gas were set against experiments, mostly for small molecules on silicon and metals, r²SCAN+rVV10 was off by 0.38 eV on average (70% of their mean size), and too low in 16. On the same structures the error was 0.30 eV (55%) in rev-vdW-DF2, 0.28 eV (51%) in RPBE. RPBE has no dispersion term, so can put a state that dispersion binds, as it does a large adsorbed molecule, far too high. The methods' agreement is therefore also counted without it."], "members": [{"member": "strained by −3.0% in its plane", "note": "Its own record lists a doubt. ", "r²SCAN+rVV10": -0.34, "HSE06-D3(BJ)": -0.34, "rev-vdW-DF2": -0.28, "RPBE": -0.25}, {"member": "strained by −1.5% in its plane", "r²SCAN+rVV10": -0.34, "HSE06-D3(BJ)": -0.33, "rev-vdW-DF2": -0.28, "RPBE": -0.25}, {"member": "none", "note": "Its own record lists a doubt. ", "r²SCAN+rVV10": -0.29, "HSE06-D3(BJ)": -0.34, "rev-vdW-DF2": -0.28, "RPBE": -0.1}, {"member": "strained by +1.5% in its plane", "note": "Its own record lists a doubt. In one of its states a bare dimer is flat, and the methods disagree on what that costs. ", "r²SCAN+rVV10": -0.29, "HSE06-D3(BJ)": -0.31, "rev-vdW-DF2": -0.28, "RPBE": -0.12}, {"member": "strained by +3.0% in its plane", "note": "Its own record says why its value may be off, so it's left out here."}], "agreement": {"margin": 0.03, "all methods but RPBE": {"on_each_member's_sign": {"agree": 4, "disagree": 0}, "on_each_pair's_order": {"agree": 0, "disagree": 0, "too_close_to_tell": 6}}, "all methods": {"on_each_member's_sign": {"agree": 4, "disagree": 0}, "on_each_pair's_order": {"agree": 0, "disagree": 0, "too_close_to_tell": 6}}, "HSE06-D3(BJ) against r²SCAN+rVV10": {"on_each_member's_sign": {"agree": 4, "disagree": 0}, "on_each_pair's_order": {"agree": 0, "disagree": 0, "too_close_to_tell": 6}, "mean_difference": -0.015, "mean_absolute_difference_as_percent_of_the_mean_size": 6.3, "mean_absolute_difference_in_changes_between_members_as_percent_of_their_mean_size": 100.0}, "rev-vdW-DF2 against r²SCAN+rVV10": {"on_each_member's_sign": {"agree": 4, "disagree": 0}, "on_each_pair's_order": {"agree": 0, "disagree": 0, "too_close_to_tell": 6}, "mean_difference": 0.035, "mean_absolute_difference_as_percent_of_the_mean_size": 11.1, "mean_absolute_difference_in_changes_between_members_as_percent_of_their_mean_size": 100.0}, "RPBE against r²SCAN+rVV10": {"on_each_member's_sign": {"agree": 4, "disagree": 0}, "on_each_pair's_order": {"agree": 4, "disagree": 0, "too_close_to_tell": 2}, "mean_difference": 0.135, "mean_absolute_difference_as_percent_of_the_mean_size": 42.9, "mean_absolute_difference_in_changes_between_members_as_percent_of_their_mean_size": 190.0}}}]}